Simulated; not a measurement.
{"formula": "YRh2", "space_group": "Fd-3m", "property": "relaxed structure and ground state", "method": {"name": "PBE", "program": "dft", "in_general": "The crystal is relaxed with density functional theory in a plane-wave PAW code, using PBE, a GGA functional, with spin. DFT starts from a learned potential's guess (PET-MAD or PET-OMat) where that lies near the starting structure, and from the starting structure too where the guess goes far. A few collinear magnetic orders are tried wherever a moment survives, and the relaxation keeps the starting symmetry unless such an order lowers it. All this is at 0 K, for perfectly ordered crystals, without zero-point energy, spin–orbit coupling, a Hubbard U or long-range dispersion forces."}, "structure": {"origin_choice": 2, "cell": {"a": 7.546}, "sites": [["Y", "8a", 0.125, 0.125, 0.125], ["Rh", "16d", 0.5, 0.5, 0.5]], "relaxed_in": "PBE", "starting_structure": "a measured one from the Crystallography Open Database", "before_relaxation": {"space_group": "Fd-3m", "origin_choice": 2, "cell": {"a": 7.488}, "sites": [["Y", "8a", 0.125, 0.125, 0.125], ["Rh", "16d", 0.5, 0.5, 0.5]]}}, "values": {"volume_Å3_per_atom": 17.91, "density_g_per_cm3": 9.11, "formation_energy_eV_per_atom": -0.735, "band_gap_eV": 0.0, "magnetic_order": "none"}, "measured": ["Measured at an unlisted temperature: a = 7.488 Å (Transactions of the American Society for Metals 53, 479, 1961; COD 1537870). The relaxed volume is 2.3% larger."], "notes_on_the_results": {"notes": ["Relaxed YRh₂: space group Fd-3m, 6 atoms in the primitive cell, 17.91 Å³ per atom, 9.11 g/cm³", "Neighbours: Y has 12 Rh at 3.13 Å and 4 Y at 3.27 Å. Rh has 6 Rh at 2.67 Å and 6 Y at 3.13 Å [icosahedron].", "Formation energy: −0.735 eV per atom, from hcp Y (space group P6_3/mmc) and fcc Rh (space group Fm-3m).", "Magnetism: no moments. No lower state came from starting with parallel spins.", "Band gap (PBE): none, so it is a metal. The density of states at the Fermi level, averaged over about 0.1 eV, is 0.51 per eV per atom."]}, "run_times": {"this_calculation": ["PBE single point, 5 runs (6 atoms): from 10 s (5×5×5 k-mesh, spin-polarised) to 16 s (9×9×9 k-mesh) on 4 vCPUs (Intel Xeon), summing to 61 s.", "PBE relaxation (6 atoms, 7×7×7 k-mesh, 4 steps): 15 s on 4 vCPUs (Intel Xeon).", "PBE single point with band energies (6 atoms, 432 k-points, bands at 72 k-points): 16 s on 4 vCPUs (Intel Xeon).", "Together these used 6.1 vCPU-minutes."]}}